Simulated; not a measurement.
{"property": "capture of carriers at a defect's level", "host": "β-Si₃N₄", "formula": "Si3N4", "space_group": "P6_3/m", "defect": "O on a site of N next to a vacancy of Si", "symbol": "O_N–v_Si", "level": "(0/-1)", "series": ["Capture at the levels of O_N–v_Si in β-Si₃N₄", "Capture at the (0/-1) level of O_N in β-Si₃N₄, alone and with a neighbouring defect", "Capture at the (0/-1) level of v_Si in β-Si₃N₄, alone and with a neighbouring defect"], "method": "Every value is calculated by DFT, and not measured, in our plane-wave PAW DFT code. Each is under its method's name: the screened hybrid HSE06; DD-r²SCAN, which is r²SCAN with a share of 1/ε∞ = 0.248 of unscreened exact exchange; the middle-range hybrid HISS; or plain r²SCAN, whose gap is too narrow. The cell has 168 sites, on r²SCAN's lattice, with one mean-value k-point and smooth cutoffs centred on 510 eV (HSE06 and HISS) and 540 eV (DD-r²SCAN and r²SCAN). Each charge's start came from a search of many sites, shapes and spins in r²SCAN and HSE06, on an earlier build, or from further HSE06 relaxations that bettered it. HSE06 relaxed those starts. To find two states that a downhill path joins, one charge's structure is then given the other charge and relaxed. Each method relaxed both states at those spins, and followed each along the line through the minima, with closed shells kept unpolarised. Lower electronic states were searched for at both minima's structures, and not at the other points. The points take a looser SCF tolerance than the default, which moved a test's energy by under 0.2 meV. Where the carrier leaves its orbital on the defect, the difference of the two curves is extended as a straight line. Levels have Kumagai and Oba's correction (Phys. Rev. B 89, 195205), and count from that method's own band edges. The ions beyond the cell are added, as a second vibration that a point charge displaces, to the relaxation energies, Huang–Rhys factors, light, barriers and cross-sections. Cross-sections follow Alkauskas, Yan and Van de Walle (Phys. Rev. B 90, 075202), on each method's anharmonic curves. All take HSE06's electron–phonon coupling with the bands within 26 meV of the edge, uncorrected for the cell's charge, and a point charge's Sommerfeld factor at HSE06's harmonic mean mass. That analysis is by our own code. There is no spin–orbit coupling, dispersion term, vibrational entropy or narrowing of the gap by vibrations.", "lab_check": {"result": "This kind missed most of the marks that were set before it was compared with measurements. Only its levels passed. The figures are HSE06's, mostly for Si, Ge and GaN, and no gate oxide or silicon nitride was checked.", "levels": "Passed in HSE06 and DD-r²SCAN, and missed in the other two. 55 of 57 were found, and missed by 0.13 eV on average (10% of the gap), and by up to 0.67. DD-r²SCAN's missed by 0.13, HISS's by 0.18 and r²SCAN's by 0.28. Differences within a host missed by 0.14 eV, which is 90% of their mean size, though those over 0.2 eV had the right sign in 93% of pairs. The only three in oxides (Ga₂O₃ and ZnO) were all about 0.4 eV too shallow (34 to 71% of their depth). HSE06's gaps of GaN and AlN are 8% too narrow, and the other hybrids' 5 to 16% too wide. Oxides' gaps may be further off.", "relaxation_energies": "Missed. 20 were too large by 0.17 eV on average (53% of the measured mean), as an offset and not a factor, and the other hybrids' were larger still. In GaN about 0.07 eV of that comes from how the measured ones are defined. Changes within a host were good to 28%, and those over 0.1 eV had the right sign in 96% of pairs. Ten phonon energies were 37% too low, largely as they leave out the ions beyond the cell.", "light": "Missed. All 16 energies were too low, by 0.45 eV on average (17%; DD-r²SCAN's missed by 12% and HISS's by 11%) and by up to 1.3 in ZnO, though changes over 0.2 eV within a host all had the right sign. Ten widths in GaN were within 11% on average, but their order was unreliable.", "cross_sections": "Missed badly. 30 of 44 got a value. The 16 that release under three times their relaxation energy were off by a median factor of 10, and by up to 10⁵. The other 14 were off by a median factor of about 6,000, and by up to 10¹⁰ or more, nearly all too low, as were all 7 at attractive centres.", "barriers": "Missed. The cross-sections' own had a value for only 11, which missed by 0.02 eV on average, or as much as their size. Of the 16 classical barriers on the curves, 8 were under 0.1 eV, and the rest were 0.12 to 2.3 eV. So a high barrier or a small cross-section here doesn't show that the real capture is slow."}, "known_error": "A random sample, of 69 levels of 25 defects, was repeated in HSE06 in a cell about twice as large, at one k-point. In gaps over 2 eV the levels moved by 0.3% of the gap on average, the relaxation energies by 1.5% of their mean and the barriers by 5% of theirs. In narrower gaps those were 1.3%, 7% and 27%, the last mostly in a few cases. Cross-sections typically moved under twofold, but at worst by over 10⁵ (in Ge). By the later, fuller set of those repeats, about one in nine distances between the minima, and one in seven Huang–Rhys factors, moved by 10% or more. Searching 26 crossings in all coordinates changed their barriers by about 20% of their mean, and lowered 5 by over 0.1 eV. In a small cell, VASP's HSE06 repeated 172 sums of the two relaxation energies to 0.3% of their mean in the wider gaps, and to 0.5% in the narrower. In one more it ended in another electronic state, and was 55% higher. A barrier that rests on an extended curve is rough. Searching 61 defects again, with three times the random moves, found a lower state at 7 of their 183 stable charges (4%).", "definitions": "Q is the mass-weighted distance along the straight line from the higher charge's minimum (x = 0) to the lower's (x = 1). A charge's relaxation energy is its energy at the other's structure above its own minimum. Its phonon energy is from the cell's curvature along Q about that minimum, and its Huang–Rhys factor counts the phonons in its relaxation. A barrier on the curves is the least classical energy at which the two states meet, with the carrier at its band's edge. Tunnelling or a crossing off the line can make a real activation energy far lower, and a repulsive centre's field adds to it. Marcus's is (released − λ)²/4λ, for the mean relaxation energy λ, where the two are within twofold. A capture is inverted if it releases more than the final charge's relaxation energy. Light's energies are vertical ones, between the level and that band's edge. They're given where they lie in the gap and both charges keep the carrier on the defect, and don't show that it glows. A width is at half height, for a Gaussian. It takes one vibration along the line for all those in the cell, and so is narrower than they would give wherever soft and stiff ones both take part. A cross-section is for direct capture by many phonons alone, into one final structure, and is the coefficient over √(3kT/m), with the density-of-states mass. It leaves out capture through excited or hydrogen-like states, other vibrations, Auger capture and light, so a real one can be far larger. The carrier is taken to be in its band, though many oxides trap holes by themselves. A host's atom between the sites, with an empty site beside it, has sometimes just swung aside by about 1 Å, with its bonds whole. A small v is a vacancy.", "band_gap_eV": {"HSE06": 5.77, "DD-r²SCAN": 6.95, "HISS": 6.62, "r²SCAN": 4.99}, "level_above_valence_band_eV": {"HSE06": 1.23, "DD-r²SCAN": 1.85, "HISS": 1.77, "r²SCAN": 0.67}, "distance_between_the_minima_u½Å": {"HSE06": 0.97, "DD-r²SCAN": 0.97, "HISS": 0.98, "r²SCAN": 0.89}, "longest_move_of_an_atom_Å": {"HSE06": 0.1, "DD-r²SCAN": 0.1, "HISS": 0.11, "r²SCAN": 0.09}, "part_of_each_relaxation_energy_from_ions_beyond_the_cell_eV": 0.21, "states": [{"charge": 0, "net_spin_μB": 1, "structure_in_HSE06": "One N lies between the sites, with 1 N at 1.50 Å and 2 Si at 1.72 to 1.77 Å. One O lies on a 3-fold site of N, with 2 Si at 1.62 to 1.64 Å. A 4-fold site of Si is empty, 2.75 Å from the N and 1.97 Å from the O. A 3-fold site of N is empty, 1.05 Å from the N and 3.02 Å from the O. The two empty sites are 1.73 Å apart. Those two atoms are 3.94 Å apart. Of the host's other atoms, these have drawn together: Si–N from 3.11 to 1.80 Å. Of the host's other atoms, these have drawn apart: Si–N from 1.73 to 2.59 Å.", "relaxation_is_a_rough_one_from_an_extended_curve_in": "r²SCAN", "relaxation_energy_eV": {"HSE06": 0.81, "DD-r²SCAN": 0.91, "HISS": 0.97, "r²SCAN": 0.63}, "phonon_energy_meV": {"HSE06": 73, "DD-r²SCAN": 77, "HISS": 79, "r²SCAN": 67}, "Huang_Rhys_factor": {"HSE06": 9.7, "DD-r²SCAN": 11.0, "HISS": 11.0, "r²SCAN": 7.8}}, {"charge": -1, "net_spin_μB": 0, "structure_in_HSE06": "One N lies between the sites, with 1 N at 1.50 Å and 2 Si at 1.72 to 1.77 Å. One O lies on a 3-fold site of N, with 2 Si at 1.62 to 1.64 Å. A 4-fold site of Si is empty, 2.75 Å from the N and 1.98 Å from the O. A 3-fold site of N is empty, 1.05 Å from the N and 3.03 Å from the O. The two empty sites are 1.73 Å apart. Those two atoms are 3.94 Å apart. Of the host's other atoms, these have drawn together: Si–N from 3.11 to 1.79 Å. Of the host's other atoms, these have drawn apart: Si–N from 1.73 to 2.59 Å.", "relaxation_energy_eV": {"HSE06": 0.92, "DD-r²SCAN": 0.97, "HISS": 1.01, "r²SCAN": 0.79}, "phonon_energy_meV": {"HSE06": 82, "DD-r²SCAN": 85, "HISS": 87, "r²SCAN": 81}, "Huang_Rhys_factor": {"HSE06": 10.0, "DD-r²SCAN": 11.0, "HISS": 11.0, "r²SCAN": 8.8}}], "electron_capture": {"reaction": "O_N–v_Si(0) + e⁻ → O_N–v_Si(-1)", "centre": "neutral", "energy_released_eV": {"HSE06": 4.54, "DD-r²SCAN": 5.11, "HISS": 4.86, "r²SCAN": 4.32}, "barrier_on_the_curves_eV": {"HSE06": "over 2.5", "DD-r²SCAN": "over 2.5", "HISS": "over 2.5", "r²SCAN": "over 2.5"}, "Marcus's_barrier_eV": {"HSE06": "over 2.5", "DD-r²SCAN": "over 2.5", "HISS": "over 2.5", "r²SCAN": "over 2.5"}, "emitted_light_eV": {"HSE06": 3.62, "DD-r²SCAN": 4.13, "HISS": 3.85, "r²SCAN": 3.53}, "its_width_at_0_K_eV": {"HSE06": 0.68, "DD-r²SCAN": 0.7, "HISS": 0.71, "r²SCAN": 0.66}, "absorbed_light_that_frees_the_carrier_eV": {"HSE06": 5.35, "DD-r²SCAN": 6.02, "HISS": 5.82}, "doubts_on_the_cross_section": "In HSE06 the capture releases over three times its relaxation energy, where one vibration gives far too little, and other routes usually take over.", "direct_multiphonon_cross_section_at_300_K_cm²": {"HSE06": "under 1e-24", "DD-r²SCAN": "under 1e-24", "HISS": "under 1e-24", "r²SCAN": "under 1e-24"}, "in_HSE06": {"coupling_eV_per_u½Å": 0.014, "coupling_taken_at": "O_N–v_Si(-1)", "Sommerfeld_factor_at_300_K": 1.0}}, "hole_capture": {"reaction": "O_N–v_Si(-1) + h⁺ → O_N–v_Si(0)", "centre": "attractive", "energy_released_eV": {"HSE06": 1.23, "DD-r²SCAN": 1.85, "HISS": 1.77, "r²SCAN": 0.67}, "barrier_rests_on_an_extended_curve_in": "HSE06, DD-r²SCAN and r²SCAN", "barrier_on_the_curves_eV": {"HSE06": 0.07, "r²SCAN": 0.0}, "Marcus's_barrier_eV": {"HSE06": 0.04, "DD-r²SCAN": 0.22, "HISS": 0.15, "r²SCAN": 0.0}, "emitted_light_eV": {"HSE06": 0.42, "DD-r²SCAN": 0.94, "HISS": 0.8}, "its_width_at_0_K_eV": {"DD-r²SCAN": 0.66}, "absorbed_light_that_frees_the_carrier_eV": {"HSE06": 2.14, "DD-r²SCAN": 2.82, "HISS": 2.78, "r²SCAN": 1.46}, "doubts_on_the_cross_section": "A value over 4.2e-14 cm² passes what s-wave scattering allows at 300 K, so it only shows that the capture is very fast.", "direct_multiphonon_cross_section_at_300_K_cm²": {"HSE06": 2.3e-13, "DD-r²SCAN": 1.4e-14, "HISS": 4e-14, "r²SCAN": 5.6e-13}, "its_range_among_the_hybrids_in_decades": 1.2, "in_HSE06": {"coupling_eV_per_u½Å": 0.12, "coupling_taken_at": "O_N–v_Si(0)", "Sommerfeld_factor_at_300_K": 21.0, "coefficient_at_300_K_cm³_per_s": 2.6e-06, "cross_section_cm²": {"150 K": 4.3e-13, "450 K": 1.6e-13}, "its_activation_energy_near_300_K_eV": -0.02}}, "agreement_between_methods": {"the_level_lies": {"in the gap's lower half": "HSE06, DD-r²SCAN, HISS and r²SCAN"}, "the_lower_barrier_on_the_curves_is": {"the hole's": "HSE06, DD-r²SCAN, HISS and r²SCAN"}, "the_electron's_capture_is": {"inverted": "HSE06, DD-r²SCAN, HISS and r²SCAN"}, "the_hole's_capture_is": {"inverted": "HSE06, DD-r²SCAN, HISS and r²SCAN"}, "range_of_λ_among_the_hybrids_as_percent_of_its_mean": 14}, "atoms_in_HSE06": {"orbital_that_takes_the_carrier": "By Löwdin's projections at x = 0.5 and one k-point, which can make like atoms differ, it has 70% on N4 (mostly p), and 4% on the half of the atoms that is furthest from the defect.", "bonds_and_near_distances_that_change_most_Å_from_0_to_-1": ["N4–Si6 1.721 → 1.627", "N4–Si5 1.709 → 1.623", "Si5–N8 1.741 → 1.775", "Si6–N6 1.723 → 1.757", "Si5–N5 1.735 → 1.768", "Si7–N9 1.743 → 1.776", "N4–N3 3.056 → 3.082"], "columns": "atom | place at x = 0, in Å from the defect's middle | move to x = 1, in Å | moments at x = 0 and 1, in μB | Bader charges likewise", "nearest_atoms": ["N1 | 1.17 -1.41 0.42 | 0.00 0.00 -0.01 | 0.00 0.00 | -1.55 -1.55", "O1 | -0.86 1.52 -1.25 | 0.00 0.00 -0.01 | 0.00 0.00 | -1.69 -1.69", "N2 | 1.96 -2.69 0.42 | 0.00 0.00 0.00 | 0.00 0.00 | -1.60 -1.61", "Si1 | -0.84 0.49 -2.50 | 0.00 0.00 0.00 | 0.00 0.00 | 3.23 3.23", "Si2 | -1.06 3.14 -1.07 | 0.00 0.00 0.01 | 0.00 0.00 | 3.22 3.22", "Si3 | -0.50 -1.86 0.42 | 0.00 0.00 0.01 | 0.00 0.00 | 3.16 3.16", "Si4 | 2.25 -0.02 0.42 | -0.01 0.01 0.01 | 0.00 0.00 | 3.17 3.17", "N3 | -2.01 -0.89 0.41 | -0.01 -0.02 0.00 | 0.01 0.00 | -2.35 -2.35", "N4 | -0.81 1.46 1.96 | 0.03 0.00 -0.01 | 0.70 0.00 | -1.67 -2.31", "Si5 | -0.82 0.47 3.35 | -0.01 0.05 -0.08 | 0.05 0.00 | 3.19 3.18", "Si6 | -1.04 3.16 1.87 | 0.00 -0.10 0.00 | 0.05 0.00 | 3.18 3.18", "N5 | -2.23 -0.55 3.32 | 0.01 -0.03 0.01 | 0.03 0.00 | -2.38 -2.39", "Si7 | 1.90 2.73 1.85 | -0.05 -0.01 0.01 | 0.01 0.00 | 3.18 3.18", "N6 | 0.56 3.81 1.85 | -0.02 0.02 -0.01 | 0.02 0.00 | -2.38 -2.39", "N7 | 1.92 1.82 3.32 | 0.05 0.00 0.01 | 0.02 0.00 | -2.38 -2.40", "N8 | -0.87 1.41 4.82 | -0.01 0.00 -0.01 | 0.00 0.00 | -2.40 -2.40", "N9 | 3.30 3.77 1.85 | -0.02 0.00 0.00 | 0.00 0.00 | -2.39 -2.38"]}, "curves_in_HSE06": {"columns": "x | Q in u½Å | the cell's energy in eV above its own minimum, of O_N–v_Si(0) | of O_N–v_Si(-1). Brackets mark a point that the curve leaves out, as one charge's electrons are changing their state there or before it, and a dash one that wasn't obtained.", "points": ["-2.16 | -2.10 | 2.583 | 6.003", "-1.56 | -1.52 | 1.387 | 4.123", "-1.00 | -0.97 | 0.590 | 2.638", "-0.48 | -0.46 | 0.137 | 1.494", "0.00 | 0.00 | 0.000 | 0.711", "0.25 | 0.24 | 0.039 | 0.408", "0.50 | 0.49 | 0.154 | 0.185", "0.75 | 0.73 | 0.345 | 0.047", "1.00 | 0.97 | 0.599 | 0.000", "1.43 | 1.40 | (1.096) | 0.149", "1.87 | 1.82 | (1.610) | 0.612", "2.29 | 2.24 | – | 1.413", "2.73 | 2.66 | – | 2.614"]}, "host_crystal": {"primitive_cell_Å": ["0.0000 0.0000 -2.9061", "3.8027 -6.5865 0.0000", "-7.6055 0.0000 0.0000"], "supercell_matrix": [[0, 2, 1], [0, 1, -1], [-4, -1, 0]], "nearest_image_Å": 13.2, "means_over_directions_in_r²SCAN": {"optical_permittivity": 4.02, "static_permittivity": 7.75, "mean_longitudinal_optical_phonon_meV": 130}, "masses_of_one_band_and_valley_in_HSE06": {"electron": {"density_of_states": 0.71, "harmonic_mean": 0.47}, "hole": {"density_of_states": 1.0, "harmonic_mean": 0.96}}}, "run_times": ["HSE06 relaxation and search for lower electronic states in our DFT code, 3 runs (167 atoms): 18 to 24 s each on one H100.", "HSE06 in our DFT code: both charges' relaxations, the points of both curves, and the searches for lower electronic states (167 atoms): 181 s on one H100.", "HSE06 relaxation of the perfect supercell, and band edges in the primitive cell, in our DFT code (168 atoms): 12 s on one H200.", "HSE06 electron–phonon couplings with the band edges in our DFT code (167 atoms): 141 s on one H100.", "DD-r²SCAN in our DFT code: both charges' relaxations, the points of both curves, and the searches for lower electronic states (167 atoms): 236 s on one H100.", "DD-r²SCAN relaxation of the perfect supercell, and band edges in the primitive cell, in our DFT code (168 atoms): 16 s on one H200.", "HISS in our DFT code: both charges' relaxations, the points of both curves, and the searches for lower electronic states (167 atoms): 204 s on one H100.", "HISS relaxation of the perfect supercell, and band edges in the primitive cell, in our DFT code (168 atoms): 27 s on one H200.", "r²SCAN in our DFT code: both charges' relaxations, the points of both curves, and the searches for lower electronic states (167 atoms): 583 s on 32 vCPUs (AMD EPYC 9755).", "r²SCAN relaxation of the perfect supercell, and band edges in the primitive cell, in our DFT code (168 atoms): 9 s on 32 vCPUs (AMD EPYC)."]}